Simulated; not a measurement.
{"material": "amorphous SiO₂/largely crystalline HfO₂ with an oxide layer of 75% Be and 25% Ti", "family": "dipole layers between amorphous silica and largely crystalline hafnia", "design": {"dopant": "Ti", "codopant": "Be", "share": 75}, "added_cations_1e14_per_cm2": {"Be": 5.44, "Ti": 1.81}, "method": "Learned potentials made this structure. NEP89 quenched the two films, and PET-MAD relaxed them, and then, with every mass set to 25 u, melted the middle of the stack at 5000 K, held it at 3200 K for 4.5 ps, cooled it to 1400 K in 9 ps and then to 100 K, and relaxed it. r²SCAN at 500 eV (PAW, Γ point, dipole correction) then relaxed it for up to 12 steps, towards 0.12 eV/Å. Atoms tagged 0 stayed where the potentials put them, and those tagged 2 moved as one body. The undoped stacks' and crystalline oxides' values were calculated beforehand in the DFT code, with the same PAW files. A threshold shift is the vacuum step of a blank, which is the same stack with a layer of HfO₂, less this stack's.", "check_against_measurements": "This method missed its check: for six elements, differences between mean shifts were 0.32 V off, where 0.25 was allowed and predicting no change gives 0.44. That supports a large change's direction, and not its size. The other quantities are unchecked. No measured shift was compared for Be. Measured with Ti alone, in other stacks: about +0.25 V for 1 nm of its oxide (Maeng et al., Applied Physics Letters 96, 082905, 2010).", "limits": "There is no silicon channel, gate metal or fixed charge, and the layer was put at the interface by hand. The potentials have no explicit long-range electrostatics. PET-MAD's energies favour large dipoles more than r²SCAN's do, so it probably exaggerates differences between layers. The slab's free faces can set its gap. The melt's height is fixed by an assumed volume for each oxide, which the added thickness mostly repeats.", "note": "This is one small glass. Its step scatters from glass to glass by 0.6 to 1.2 V, depending on the layer, so only the mean of many is a prediction. A state's shares are as the DFT code divides it among the atoms, and another division would give other shares.", "zero_of_the_shifts": "The blank only adds HfO₂ to HfO₂, which should shift nothing, yet its vacuum step lies 0.26 ± 0.05 V from that of the stack with no layer, for an unknown cause. So the zero of these shifts is unsure by about that much, and those from the blank were mostly more negative than the measured ones.", "threshold_shift_of_all_cells_V": {"mean": 0.125, "standard_error": 0.074, "cells": 128, "mean_from_the_stack_with_no_layer": 0.389}, "r2SCAN": {"vacuum_step_hafnia_less_silica_eV": -1.289, "slab_gap_eV": 3.37, "highest_filled_state_shares": {"O": 0.94, "Si": 0.0, "Hf": 0.05, "Ti": 0.01, "Be": 0.01}, "lowest_empty_state_shares": {"O": 0.22, "Si": 0.0, "Hf": 0.1, "Ti": 0.68, "Be": 0.0}, "threshold_shift_V": -0.71, "largest_force_left_eV_per_angstrom": 0.078, "dopants": {"Be": {"effective_coordination_number": 3.12, "oxygen_bond_angstrom": 1.592, "share_of_its_oxygens_on_Si": 0.32, "share_of_its_oxygens_on_Hf": 0.74}, "Ti": {"effective_coordination_number": 4.09, "oxygen_bond_angstrom": 1.847, "share_of_its_oxygens_on_Si": 0.22, "share_of_its_oxygens_on_Hf": 0.89}}, "Si_O_Si_bridges": 41, "oxygens_on_one_Si": 14, "O_O_bonds": 0}, "HSE06_on_that_structure": {"vacuum_step_hafnia_less_silica_eV": -1.423, "slab_gap_eV": 4.7}, "structure_from_the_learned_potentials": {"cell_angstrom": [10.5, 10.5, 28.0], "elements": "O O O O Si O O Si O O O Si O O Si O O Si O O O O O O O O O O Si O Si O Si O O Si O Si O O O O Si O Si O O Si O O Si Si Si O O Si O O O O O Si Si O Si Si O Si Si Si O O O O O O O O O O O Hf Hf O Hf Hf O O O O O O O O O O O O O Hf O Hf O Hf O O O Hf O O O O Hf O O O O O Hf O Hf O Hf Hf Hf Hf Hf Hf Hf Hf O O O Hf Hf O O Hf O O O Hf O Hf O O Ti O Be Be Be Ti O Be O O O Be Be O O O", "tags": "101111010100111100110011010010011000100010010101010101110000000101001001112111112221212111222121222222121211122211112212112111112122122222221112111111111111111111", "positions_angstrom": [[0.984, 1.9, 9.877], [8.316, 8.392, 5.429], [6.509, 3.962, 10.192], [1.513, 10.247, 12.717], [0.698, 0.847, 13.485], [7.642, 6.803, 12.761], [6.318, 6.711, 5.25], [4.608, 9.301, 11.624], [1.421, 1.264, 5.504], [6.949, 1.498, 9.52], [6.534, 1.057, 5.929], [5.37, 5.598, 5.942], [1.463, 9.7, 9.405], [4.268, 5.218, 9.637], [6.012, 7.945, 15.302], [1.42, 2.339, 13.137], [9.181, 1.003, 5.57], [1.27, 0.757, 8.801], [3.07, 10.187, 15.691], [7.723, 2.302, 11.84], [0.269, 9.429, 5.705], [5.67, 9.144, 5.737], [5.407, 7.067, 14.082], [3.208, 7.557, 8.863], [2.613, 5.385, 7.545], [5.425, 5.478, 12.004], [7.86, 4.992, 8.106], [8.038, 2.604, 7.287], [5.085, 4.456, 10.81], [3.978, 0.631, 5.705], [2.709, 4.539, 6.161], [9.371, 6.085, 10.103], [2.213, 8.339, 9.907], [3.137, 3.019, 6.458], [5.168, 0.045, 8.002], [8.206, 8.943, 8.329], [0.735, 4.472, 11.008], [0.126, 0.5, 6.088], [1.202, 4.577, 5.569], [2.591, 0.856, 7.874], [3.111, 8.719, 11.231], [9.595, 8.329, 7.751], [6.825, 8.054, 6.012], [1.174, 7.196, 10.408], [2.78, 1.459, 6.373], [5.135, 10.387, 10.565], [8.992, 4.563, 5.767], [6.051, 6.831, 12.607], [10.44, 6.802, 5.776], [4.193, 9.914, 13.058], [10.389, 5.257, 6.249], [0.24, 6.044, 11.016], [3.793, 6.082, 8.386], [5.63, 8.074, 11.658], [9.104, 3.44, 9.792], [7.56, 2.757, 10.323], [3.939, 5.173, 5.273], [8.042, 10.459, 7.764], [7.034, 8.044, 7.64], [0.086, 0.824, 7.7], [4.993, 6.322, 7.343], [9.786, 8.22, 6.135], [7.77, 4.099, 6.757], [7.381, 9.356, 9.698], [9.235, 4.966, 8.976], [6.207, 0.049, 9.361], [6.305, 4.276, 6.098], [5.329, 0.082, 6.379], [8.597, 2.244, 13.208], [7.97, 1.132, 6.652], [10.423, 5.112, 7.884], [10.464, 6.288, 12.584], [10.486, 5.903, 15.044], [9.46, 3.393, 19.23], [5.708, 7.097, 22.696], [0.725, 8.787, 16.515], [4.242, 2.128, 14.089], [4.629, 3.767, 19.079], [7.232, 0.647, 18.543], [6.774, 8.303, 18.026], [8.471, 1.846, 20.933], [1.751, 8.842, 22.322], [4.337, 0.094, 21.223], [4.3, 6.737, 19.11], [9.584, 3.596, 21.222], [2.595, 7.984, 15.921], [5.749, 5.34, 20.74], [6.645, 5.549, 18.263], [9.518, 2.251, 17.067], [7.169, 2.993, 17.629], [8.15, 7.092, 22.748], [2.898, 0.093, 22.746], [3.222, 5.344, 20.934], [1.493, 0.599, 17.722], [0.457, 7.095, 22.694], [2.666, 4.596, 13.358], [5.708, 3.593, 22.697], [0.5, 8.842, 20.737], [2.898, 3.593, 22.75], [1.75, 5.343, 22.322], [8.149, 0.093, 22.746], [7.003, 8.842, 22.323], [4.608, 0.116, 19.071], [1.751, 1.841, 22.322], [9.356, 7.747, 18.59], [0.499, 5.344, 20.736], [9.964, 0.019, 19.133], [8.309, 9.552, 18.353], [1.358, 7.096, 19.104], [3.221, 1.845, 20.933], [8.473, 8.843, 20.933], [8.47, 5.344, 20.932], [8.033, 6.532, 17.533], [9.349, 3.66, 13.357], [2.891, 8.772, 17.943], [0.961, 3.622, 15.45], [8.149, 3.595, 22.749], [5.749, 1.835, 20.74], [0.984, 9.007, 18.529], [0.498, 1.834, 20.738], [0.658, 4.446, 13.599], [7.489, 7.172, 15.637], [7.001, 1.842, 22.324], [4.819, 8.669, 18.445], [7.775, 1.434, 16.401], [2.437, 5.612, 18.806], [0.381, 2.087, 18.531], [9.134, 7.08, 14.026], [4.336, 3.594, 21.226], [5.643, 1.912, 18.524], [2.898, 7.093, 22.747], [5.749, 8.841, 20.74], [2.187, 6.056, 16.787], [9.587, 0.094, 21.221], [7.001, 5.343, 22.324], [3.221, 8.843, 20.933], [0.458, 3.595, 22.692], [4.336, 7.095, 21.223], [5.708, 0.094, 22.695], [0.457, 0.094, 22.694], [5.588, 1.23, 16.562], [4.706, 0.38, 14.889], [1.395, 3.934, 18.195], [9.587, 7.094, 21.221], [8.802, 10.113, 16.528], [4.759, 7.92, 16.407], [0.585, 4.883, 16.548], [6.231, 9.502, 14.965], [10.112, 9.665, 15.528], [0.279, 3.134, 10.335], [2.542, 9.186, 13.009], [3.225, 2.99, 12.911], [9.678, 1.066, 12.961], [1.704, 0.28, 16.208], [0.58, 0.502, 15.11], [4.195, 3.231, 11.356], [7.676, 1.901, 14.492], [8.676, 3.536, 17.884], [5.514, 5.168, 19.156], [2.438, 8.048, 14.049], [9.256, 4.959, 17.198], [9.608, 8.841, 14.321]]}, "structure_after_r2SCAN": {"cell_angstrom": [10.5, 10.5, 28.0], "elements": "O O O O Si O O Si O O O Si O O Si O O Si O O O O O O O O O O Si O Si O Si O O Si O Si O O O O Si O Si O O Si O O Si Si Si O O Si O O O O O Si Si O Si Si O Si Si Si O O O O O O O O O O O Hf Hf O Hf Hf O O O O O O O O O O O O O Hf O Hf O Hf O O O Hf O O O O Hf O O O O O Hf O Hf O Hf Hf Hf Hf Hf Hf Hf Hf O O O Hf Hf O O Hf O O O Hf O Hf O O Ti O Be Be Be Ti O Be O O O Be Be O O O", "tags": "101111010100111100110011010010011000100010010101010101110000000101001001112111112221212111222121222222121211122211112212112111112122122222221112111111111111111111", "positions_angstrom": [[0.987, 1.898, 9.878], [8.316, 8.392, 5.429], [6.552, 3.973, 10.183], [1.591, 10.281, 12.712], [0.785, 0.887, 13.475], [7.728, 6.848, 12.754], [6.318, 6.711, 5.25], [4.641, 9.302, 11.622], [1.421, 1.264, 5.504], [6.967, 1.499, 9.529], [6.534, 1.057, 5.929], [5.37, 5.598, 5.942], [1.472, 9.704, 9.403], [4.296, 5.246, 9.648], [6.121, 7.996, 15.288], [1.504, 2.378, 13.139], [9.181, 1.003, 5.57], [1.27, 0.757, 8.801], [3.191, 10.294, 15.673], [7.788, 2.321, 11.841], [0.269, 9.429, 5.705], [5.67, 9.144, 5.737], [5.508, 7.086, 14.094], [3.212, 7.561, 8.842], [2.613, 5.385, 7.545], [5.514, 5.493, 12.006], [7.86, 4.992, 8.106], [8.038, 2.604, 7.287], [5.138, 4.488, 10.804], [3.978, 0.631, 5.705], [2.709, 4.539, 6.161], [9.378, 6.089, 10.102], [2.24, 8.351, 9.899], [3.137, 3.019, 6.458], [5.168, 0.045, 8.002], [8.206, 8.943, 8.329], [0.771, 4.489, 10.945], [0.126, 0.5, 6.088], [1.202, 4.577, 5.569], [2.591, 0.856, 7.874], [3.159, 8.719, 11.205], [9.595, 8.329, 7.751], [6.825, 8.054, 6.012], [1.183, 7.219, 10.382], [2.78, 1.459, 6.373], [5.162, 10.398, 10.569], [8.992, 4.563, 5.767], [6.133, 6.854, 12.61], [10.44, 6.802, 5.776], [4.243, 9.935, 13.055], [10.389, 5.257, 6.249], [0.268, 6.052, 10.986], [3.793, 6.082, 8.386], [5.675, 8.085, 11.665], [9.124, 3.439, 9.782], [7.588, 2.758, 10.322], [3.939, 5.173, 5.273], [8.042, 10.459, 7.764], [7.034, 8.044, 7.64], [0.086, 0.824, 7.7], [4.993, 6.322, 7.343], [9.786, 8.22, 6.135], [7.77, 4.099, 6.757], [7.396, 9.356, 9.7], [9.235, 4.966, 8.976], [6.222, 0.05, 9.359], [6.305, 4.276, 6.098], [5.329, 0.082, 6.379], [8.689, 2.269, 13.194], [7.97, 1.132, 6.652], [10.423, 5.112, 7.884], [10.531, 6.295, 12.562], [10.573, 5.96, 15.026], [9.568, 3.525, 19.22], [5.826, 7.255, 22.69], [0.837, 8.871, 16.552], [4.353, 2.2, 14.083], [4.726, 3.933, 19.072], [7.352, 0.757, 18.555], [6.909, 8.424, 18.014], [8.589, 2.004, 20.928], [1.869, 9.001, 22.316], [4.455, 0.252, 21.217], [4.439, 6.877, 19.098], [9.702, 3.754, 21.217], [2.708, 8.077, 15.951], [5.867, 5.498, 20.734], [6.782, 5.665, 18.285], [9.632, 2.389, 17.046], [7.281, 3.1, 17.626], [8.268, 7.25, 22.742], [3.016, 0.252, 22.741], [3.34, 5.502, 20.929], [1.617, 0.754, 17.691], [0.575, 7.254, 22.688], [2.752, 4.634, 13.309], [5.826, 3.751, 22.692], [0.618, 9.0, 20.731], [3.017, 3.751, 22.744], [1.868, 5.501, 22.316], [8.268, 0.251, 22.74], [7.121, 9.0, 22.318], [4.731, 0.263, 19.071], [1.869, 1.999, 22.316], [9.471, 7.847, 18.662], [0.617, 5.502, 20.73], [10.096, 0.169, 19.126], [8.438, 9.667, 18.385], [1.553, 7.247, 19.125], [3.339, 2.003, 20.928], [8.591, 9.001, 20.927], [8.588, 5.503, 20.926], [8.153, 6.651, 17.556], [9.449, 3.682, 13.35], [3.033, 8.932, 17.942], [1.109, 3.71, 15.451], [8.267, 3.753, 22.744], [5.867, 1.994, 20.734], [1.128, 9.133, 18.548], [0.616, 1.993, 20.732], [0.748, 4.483, 13.6], [7.6, 7.237, 15.637], [7.119, 2.0, 22.318], [4.955, 8.813, 18.43], [7.901, 1.526, 16.414], [2.566, 5.712, 18.817], [0.479, 2.206, 18.528], [9.232, 7.143, 14.012], [4.454, 3.753, 21.22], [5.757, 2.047, 18.51], [3.017, 7.251, 22.742], [5.867, 8.999, 20.734], [2.279, 6.165, 16.802], [9.705, 0.252, 21.215], [7.12, 5.501, 22.318], [3.339, 9.002, 20.927], [0.576, 3.754, 22.686], [4.454, 7.254, 21.218], [5.827, 0.253, 22.69], [0.576, 0.252, 22.688], [5.717, 1.302, 16.552], [4.835, 0.454, 14.877], [1.51, 4.05, 18.198], [9.705, 7.252, 21.215], [8.924, 10.206, 16.551], [4.879, 8.002, 16.406], [0.699, 4.977, 16.544], [6.333, 9.549, 14.922], [10.225, 9.73, 15.556], [0.293, 3.145, 10.31], [2.631, 9.258, 13.082], [3.31, 3.021, 12.894], [9.77, 1.094, 12.935], [1.831, 0.4, 16.194], [0.685, 0.567, 15.102], [4.267, 3.242, 11.335], [7.78, 1.932, 14.486], [8.798, 3.653, 17.865], [5.611, 5.338, 19.154], [2.53, 8.096, 14.084], [9.376, 5.079, 17.198], [9.721, 8.886, 14.358]]}, "run_times": ["melt and quench of 2 cells with the learned potential PET-MAD, 64 runs (162 atoms): 3,351 to 7,059 s each on 4 vCPUs (AMD EPYC).", "r²SCAN relaxation, 128 runs (162 atoms): 124 to 1,234 s each on 16 vCPUs (AMD EPYC, Intel Xeon).", "HSE06 single point, 4 runs (162 atoms): 381 to 1,154 s each on 16 vCPUs (AMD EPYC, Intel Xeon)."]}